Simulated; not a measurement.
{"formula": "Cs2NaFeCl6", "space_group": "Fm-3m", "property": "relaxed structure and ground state", "method": {"name": "vdW-DF3-opt2", "program": "VASP 6.6.1", "in_general": "The crystal is relaxed with density functional theory in VASP, a plane-wave PAW code, using vdW-DF3-opt2, a nonlocal van der Waals functional, with spin. DFT starts from a learned potential's guess (PET-MAD or PET-OMat) where that lies near the starting structure, and from the starting structure too where the guess goes far. A few collinear magnetic orders are tried wherever a moment survives, and the relaxation keeps the starting symmetry unless such an order lowers it. All this is at 0 K, for perfectly ordered crystals, without zero-point energy, spin–orbit coupling or a Hubbard U. VASP gives the energies, forces and stresses, and our own optimiser moves the atoms and the cell, with the stress corrected for the finite cutoff.", "caveats": ["This functional's exchange is a GGA's, which makes a magnetic insulator's gap far too narrow, or closes it. In our test rev-vdW-DF2 gave NiCl₂ 1.0 eV, where HSE06 gave 4.2."]}, "notes": ["This functional's exchange is a GGA's, which makes a magnetic insulator's gap far too narrow, or closes it. In our test rev-vdW-DF2 gave NiCl₂ 1.0 eV, where HSE06 gave 4.2."], "values": {"volume_Å3_per_atom": 26.97, "density_g_per_cm3": 3.43, "formation_energy_eV_per_atom": -1.713, "band_gap_eV": 0.72, "least_direct_gap_eV": 0.72, "magnetic_order": "antiferromagnetic", "net_spin_moment_μB_per_formula_unit": 0.0, "largest_atomic_spin_moment_μB": 3.83}, "structure": {"cell": {"a": 10.256}, "sites": [["Cs", "8c", 0.25, 0.25, 0.25], ["Na", "4a", 0, 0, 0], ["Fe", "4b", 0.5, 0.5, 0.5], ["Cl", "24e", 0.2663, 0, 0]], "relaxed_in": "vdW-DF3-opt2", "starting_structure": "a measured one from the Crystallography Open Database", "before_relaxation": {"space_group": "Fm-3m", "cell": {"a": 10.34}, "sites": [["Cs", "8c", 0.25, 0.25, 0.25], ["Na", "4a", 0, 0, 0], ["Fe", "4b", 0.5, 0.5, 0.5], ["Cl", "24e", 0.2696, 0, 0]]}}, "measured": ["Measured at 300 K: a = 10.340 Å (Wei et al., Journal of Materials Chemistry C, 2017; COD 7236989). The relaxed volume is 2.4% smaller. In the measured cell, the relaxed fractional coordinates put every atom within 0.04 Å of its measured place."], "notes_on_the_results": {"notes": ["Relaxed Cs₂NaFeCl₆: space group Fm-3m, 10 atoms in the primitive cell, 26.97 Å³ per atom, 3.43 g/cm³", "Neighbours: Cs has 12 Cl at 3.63 Å [CsCl₁₂ cuboctahedron]. Na has 6 Cl at 2.73 Å [NaCl₆ octahedron]. Fe has 6 Cl at 2.40 Å [FeCl₆ octahedron]. Cl has 1 Fe at 2.40 Å, 1 Na at 2.73 Å and 4 Cs at 3.63 Å.", "Formation energy: −1.713 eV per atom, from bcc Cs (space group Im-3m), bcc Na (space group Im-3m), ferromagnetic bcc Fe (space group Im-3m) and Cl₂ molecules.", "Magnetism: antiferromagnetic, with no net moment. Spins are opposed in 2/3 of the Fe–Fe pairs at 7.25 Å and in none at 10.26 Å. The spins form alternating (100) layers, 5.1 Å apart. The moments within atomic spheres, whose radii are about 0.4 of each atom's shortest bond and so grow with it, are Fe ±3.83, Cl ±0.12 μB. With these spins parallel, the net moment is 5.00 μB per formula unit, which counts the spin outside the spheres too.", "This is the lowest state found from four collinear starts. On the structure relaxed from parallel spins, rougher runs with fewer k-points give the states these energies in meV per Fe, by the share of Fe–Fe pairs that are opposed: this order (2/3 at 7.25 Å), −12.0; half at 7.25 Å, −8.9; parallel, 0; no moments, +1206. With the full k-points, and relaxed only where that promised a gain, this state lies 11.7 meV per Fe below parallel spins. Relaxing this order promised next to no gain, so its structure is the one to which the parallel start relaxed. In the list, the state at +1206 is a metal.", "Band gap (vdW-DF3-opt2): 0.72 eV, direct. That is in the zone of the magnetic cell, which is twice as large as the crystal's primitive cell and folds its bands."]}, "run_times": {"this_calculation": ["VASP, vdW-DF3-opt2 single point, 5 runs (10 atoms): from 25 s (3×3×3 k-mesh, light settings) to 1.7 min (4×4×4 k-mesh, spin-polarised) on 16 vCPUs, summing to 4.3 min.", "VASP, vdW-DF3-opt2 single point, 3 runs (20 atoms, 32 k-points, spin-polarised): from 90 s (light settings) to 3.7 min on 32 vCPUs (AMD EPYC), summing to 6.9 min.", "The learned potential PET-OMat, finite-difference Hessian to precondition DFT's relaxation (10 atoms): 12 s on 4 vCPUs (AMD EPYC).", "VASP, vdW-DF3-opt2 relaxation (10 atoms, 4×4×4 k-mesh, spin-polarised, 4 steps): 4.4 min on 16 vCPUs (AMD EPYC).", "VASP, vdW-DF3-opt2 single point with band energies (20 atoms, 32 k-points, bands at 65 k-points, spin-polarised): 11 min on 32 vCPUs (AMD EPYC).", "Together these used 12 vCPU-hours."]}}